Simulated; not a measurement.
{"formula": "C22H28N4O6", "space_group": "P-1", "property": "electric field gradients and quadrupole couplings", "method": {"name": "r²SCAN+rVV10", "program": "dft", "known_error": "In our tests on 74 crystals, 83 quadrupole couplings of various elements lay typically 10% from the measured ones, and within 25% four times in five, though small ones can be far off."}, "notes": ["The gradients are for atoms at rest. Vzz is the tensor's principal value of largest size. A coupling is the size of eQVzz/h, for the isotope's tabulated quadrupole moment Q (Stone, IAEA, INDC(NDS)-0833, 2021). A site's number counts its element's sites in the structure's order.", "Our tests had no ²H, and no ¹⁴N in a molecule. Where water or a CH₃, NH₃ or NH₄ group turns, a measured coupling is an average, and can be far smaller.", "The remaining notes are on the crystal's structure and ground state.", "In a crystal of molecules, the gap in r²SCAN+rVV10 was typically 35 to 45% narrower than by G₀W₀ in our tests."], "caution": "Some of these results are doubtful; see the notes after them.", "values": {"sites": {"C1": {"Vzz_1e21_V_per_m2": 3.23, "asymmetry": 0.38}, "C2": {"Vzz_1e21_V_per_m2": 3.22, "asymmetry": 0.34}, "C3": {"Vzz_1e21_V_per_m2": 2.88, "asymmetry": 0.66}, "C4": {"Vzz_1e21_V_per_m2": 2.97, "asymmetry": 0.05}, "C5": {"Vzz_1e21_V_per_m2": 3.18, "asymmetry": 0.17}, "C6": {"Vzz_1e21_V_per_m2": 3.21, "asymmetry": 0.75}, "C7": {"Vzz_1e21_V_per_m2": 3.45, "asymmetry": 0.2}, "C8": {"Vzz_1e21_V_per_m2": 3.9, "asymmetry": 0.8}, "C9": {"Vzz_1e21_V_per_m2": 0.78, "asymmetry": 0.87}, "C10": {"Vzz_1e21_V_per_m2": -0.37, "asymmetry": 0.44}, "C11": {"Vzz_1e21_V_per_m2": -0.69, "asymmetry": 0.62}, "H1": {"Vzz_1e21_V_per_m2": 2.73, "asymmetry": 0.06, "isotope": "2H", "quadrupole_coupling_size_MHz": 0.189, "highest_NQR_line_MHz": 0.145}, "H2": {"Vzz_1e21_V_per_m2": 1.93, "asymmetry": 0.18, "isotope": "2H", "quadrupole_coupling_size_MHz": 0.133, "highest_NQR_line_MHz": 0.106}, "H3": {"Vzz_1e21_V_per_m2": 2.6, "asymmetry": 0.08, "isotope": "2H", "quadrupole_coupling_size_MHz": 0.18, "highest_NQR_line_MHz": 0.139}, "H4": {"Vzz_1e21_V_per_m2": 2.71, "asymmetry": 0.03, "isotope": "2H", "quadrupole_coupling_size_MHz": 0.187, "highest_NQR_line_MHz": 0.142}, "H5": {"Vzz_1e21_V_per_m2": 2.72, "asymmetry": 0.05, "isotope": "2H", "quadrupole_coupling_size_MHz": 0.188, "highest_NQR_line_MHz": 0.143}, "H6": {"Vzz_1e21_V_per_m2": 2.82, "asymmetry": 0.07, "isotope": "2H", "quadrupole_coupling_size_MHz": 0.195, "highest_NQR_line_MHz": 0.15}, "H7": {"Vzz_1e21_V_per_m2": 2.79, "asymmetry": 0.07, "isotope": "2H", "quadrupole_coupling_size_MHz": 0.193, "highest_NQR_line_MHz": 0.148}, "H8": {"Vzz_1e21_V_per_m2": 3.2, "asymmetry": 0.19, "isotope": "2H", "quadrupole_coupling_size_MHz": 0.221, "highest_NQR_line_MHz": 0.176}, "H9": {"Vzz_1e21_V_per_m2": 2.73, "asymmetry": 0.05, "isotope": "2H", "quadrupole_coupling_size_MHz": 0.188, "highest_NQR_line_MHz": 0.144}, "H10": {"Vzz_1e21_V_per_m2": 2.7, "asymmetry": 0.06, "isotope": "2H", "quadrupole_coupling_size_MHz": 0.187, "highest_NQR_line_MHz": 0.143}, "H11": {"Vzz_1e21_V_per_m2": 2.68, "asymmetry": 0.04, "isotope": "2H", "quadrupole_coupling_size_MHz": 0.185, "highest_NQR_line_MHz": 0.141}, "H12": {"Vzz_1e21_V_per_m2": 2.73, "asymmetry": 0.03, "isotope": "2H", "quadrupole_coupling_size_MHz": 0.189, "highest_NQR_line_MHz": 0.143}, "H13": {"Vzz_1e21_V_per_m2": 2.68, "asymmetry": 0.03, "isotope": "2H", "quadrupole_coupling_size_MHz": 0.185, "highest_NQR_line_MHz": 0.14}, "H14": {"Vzz_1e21_V_per_m2": 2.69, "asymmetry": 0.03, "isotope": "2H", "quadrupole_coupling_size_MHz": 0.186, "highest_NQR_line_MHz": 0.141}, "O1": {"Vzz_1e21_V_per_m2": 12.2, "asymmetry": 0.16, "isotope": "17O", "quadrupole_coupling_size_MHz": 7.56, "highest_NQR_line_MHz": 2.26}, "O2": {"Vzz_1e21_V_per_m2": -14.8, "asymmetry": 0.36, "isotope": "17O", "quadrupole_coupling_size_MHz": 9.16, "highest_NQR_line_MHz": 2.68}, "O3": {"Vzz_1e21_V_per_m2": -15.0, "asymmetry": 0.06, "isotope": "17O", "quadrupole_coupling_size_MHz": 9.26, "highest_NQR_line_MHz": 2.78}, "N1": {"Vzz_1e21_V_per_m2": -8.39, "asymmetry": 0.28, "Vzz_axis": "at 59° to its shortest bond (to C)", "isotope": "14N", "quadrupole_coupling_size_MHz": 4.15, "highest_NQR_line_MHz": 3.4}, "N2": {"Vzz_1e21_V_per_m2": -6.8, "asymmetry": 0.27, "Vzz_axis": "at 88° to the line to its nearest atom, an H", "isotope": "14N", "quadrupole_coupling_size_MHz": 3.36, "highest_NQR_line_MHz": 2.75}}}, "structure": {"cell": {"a": 5.126, "b": 10.817, "c": 10.761, "alpha": 120.15, "beta": 92.78, "gamma": 100.07}, "sites": [["C", "2i", 0.0374, 0.453, 0.2668], ["C", "2i", 0.0553, 0.3412, 0.3075], ["C", "2i", 0.1234, 0.3478, 0.7209], ["C", "2i", 0.1375, 0.4534, 0.6827], ["C", "2i", 0.1738, 0.8407, 0.6417], ["C", "2i", 0.2106, 0.5743, 0.144], ["C", "2i", 0.2129, 0.4662, 0.177], ["C", "2i", 0.3156, 0.8721, 0.0604], ["C", "2i", 0.3704, 0.9948, 0.0299], ["C", "2i", 0.3932, 0.9882, 0.5419], ["C", "2i", 0.4005, 0.8597, 0.563], ["H", "2i", 0.02, 0.1826, 0.4218], ["H", "2i", 0.0821, 0.7938, 0.1526], ["H", "2i", 0.1859, 0.9437, 0.7447], ["H", "2i", 0.1949, 0.9709, 0.4846], ["H", "2i", 0.1988, 0.9769, 0.9533], ["H", "2i", 0.2523, 0.2707, 0.6815], ["H", "2i", 0.2782, 0.4588, 0.6125], ["H", "2i", 0.3485, 0.6976, 0.6842], ["H", "2i", 0.343, 0.5907, 0.0751], ["H", "2i", 0.346, 0.392, 0.1331], ["H", "2i", 0.3652, 0.0977, 0.1286], ["H", "2i", 0.3816, 0.7582, 0.4577], ["H", "2i", 0.4186, 0.0881, 0.6496], ["H", "2i", 0.4065, 0.1204, 0.3742], ["O", "2i", 0.1122, 0.8785, 0.1331], ["O", "2i", 0.2735, 0.31, 0.318], ["O", "2i", 0.4423, 0.7767, 0.0219], ["N", "2i", 0.0476, 0.6671, 0.1952], ["N", "2i", 0.1708, 0.7216, 0.6688]], "relaxed_in": "r²SCAN+rVV10", "starting_structure": "a measured one from the Crystallography Open Database"}, "ground_state": {"method": "r²SCAN+rVV10", "program": "dft", "energy_above_hull_meV_per_atom": 146, "magnetic_order": "none"}, "notes_on_the_results": {"notes": ["By Löwdin's projections, N1's p orbital along the axis of Vzz holds 1.55 electrons, and the two across it 1.17 each on average; N2's p orbital along the axis of Vzz holds 1.59 electrons, and the two across it 1.24 each on average. These counts move charge from anions to cations, so they compare only between sites with like neighbours, and to about 0.03 electron. In our tests such counts followed large changes of a gradient, but not always those of about 10%.", "Where the asymmetry is near 1, Vzz's sign and axis say little.", "The remaining notes are on the crystal's structure and ground state.", "Its volume ends 5% smaller than in the measured structure from which it began. The calculation leaves out thermal and zero-point expansion."]}, "run_times": {"this_property": ["r²SCAN+rVV10 single point with electric field gradients (60 atoms, 96 k-points): 19 s on 16 vCPUs (AMD EPYC).", "r²SCAN+rVV10 single point (60 atoms, 96 k-points): 35 s on 16 vCPUs (AMD EPYC).", "Together these used 14 vCPU-minutes."]}}